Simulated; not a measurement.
{"formula": "Sr2BiTaO6", "space_group": "C2/m", "property": "band gap", "method": {"name": "HSE06, without phonons or spin–orbit coupling, but for the values that name the coupling", "program": "dft", "known_error": "In our tests on 25 oxides of early transition metals to which it gave 2 to 4 eV, HSE06 missed the measured gap, mostly an edge of absorption, by 0.4 eV on average, and was usually too wide."}, "notes": ["The change that spin–orbit coupling makes to the gap is from HSE06 made self-consistent with it.", "Coordinates of k are in the reciprocal axes of the conventional cell."], "structure": {"cell": {"a": 10.141, "b": 5.917, "c": 5.974, "beta": 124.45}, "sites": [["Sr", "4i", 0.2465, 0, 0.7284], ["Bi", "2a", 0, 0, 0], ["Ta", "2d", 0, 0.5, 0.5], ["O", "4i", 0.2747, 0, 0.1713], ["O", "8j", 0.0597, 0.2647, 0.3338]], "relaxed_in": "r²SCAN", "starting_structure": "a calculated one, made by putting other elements into a structure from the Materials Project or the Crystallography Open Database and relaxing it with the learned potential PET-OMat"}, "values": {"band_gap_eV": 3.42, "gap_type": "indirect", "valence_top_at": "zone-boundary point k = (0.5, 0.5, 0)", "conduction_bottom_at": "zone-boundary point k = (1, 0, −0.5)", "least_direct_gap_eV": 3.58, "least_direct_gap_at": "zone-boundary point k = (1, 0, −0.5)", "band_gap_with_spin_orbit_eV": 2.8, "least_direct_gap_with_spin_orbit_eV": 2.97}, "ground_state": {"method": "r²SCAN", "program": "dft", "energy_above_hull_meV_per_atom": 46, "band_gap_eV": 2.71, "band_gap_with_spin_orbit_eV": 2.15, "magnetic_order": "none"}, "run_times": {"this_property": ["HSE06 single point with band energies, 2 runs (10 atoms): 7 s (3×3×3 k-mesh, bands at 2 k-points) and 11 s (4×4×4 k-mesh, bands at 1 k-point) on 16 vCPUs (AMD EPYC).", "HSE06+SOC single point with band energies (10 atoms, 3×3×3 k-mesh, bands at 2 k-points): 57 s on 16 vCPUs (AMD EPYC).", "Together these used 20 vCPU-minutes."]}}